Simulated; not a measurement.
{"formula": "Ag13Au3", "space_group": "Amm2", "property": "orbital make-up of the electronic states", "method": {"name": "r²SCAN, with Löwdin's projections of the states", "program": "our DFT code", "known_error": "In our tests on 61 crystals, our DFT code and VASP agreed within 0.05 eV on a centre and 1 point on a share nine times in ten, but another choice of orbitals often changes a share by 10 to 60% of itself, and typically moves a centre by 0.1 eV, or by 0.3 for an early metal's d and 0.7 for a metal's p."}, "notes": ["Our DFT code projects the states on free atoms' orbitals, made orthogonal by Löwdin's method, and our own script averages over energy, so counts and shares are approximate.", "A shell's centre is the mean energy of the middle 80% of its filled states, over all its element's atoms, and its marks are the means around their 10% and 90% points. Its count includes its share of the bonds, so a formally empty shell has one too.", "Energies are from the Fermi level, and states are counted down to −12 eV. A shell may have gaps between its marks, so its centre is a mean and needn't be a level. Weight in a distant band can pull a mark far out, and the centre too.", "Densities of states are of both spins, and are converged to about 5%, except beside narrow peaks and in dips. Those at the Fermi level are averaged over about 0.1 eV, so beside a steep edge they take in its tail.", "These states are calculated without spin–orbit coupling, which would split Au 5d."], "caution": "Some of these results are doubtful; see the notes after them.", "structure": {"cell": {"a": 8.233, "b": 8.203, "c": 8.208}, "sites": [["Ag", "2a", 0, 0, 0.0004], ["Ag", "2a", 0, 0, 0.5001], ["Ag", "2b", 0.5, 0, 0], ["Ag", "4c", 0.2498, 0, 0.2501], ["Ag", "4d", 0, 0.2496, 0.2502], ["Ag", "4e", 0.5, 0.2497, 0.2497], ["Ag", "8f", 0.2498, 0.2498, 0.0003], ["Au", "2b", 0.5, 0, 0.4987], ["Au", "4c", 0.2495, 0, 0.7507]], "relaxed_in": "r²SCAN", "starting_structure": "a calculated one from the Alexandria database"}, "values": {"filled_shells": {"Ag 4d": {"electrons_per_atom": 9.9, "centre_eV": -4.73, "lower_mark_eV": -6.2, "upper_mark_eV": -3.2}, "Au 5d": {"electrons_per_atom": 9.8, "centre_eV": -4.32, "lower_mark_eV": -6.2, "upper_mark_eV": -2.8}}, "states_at_the_fermi_level_per_eV_per_atom": 0.24, "mean_states_per_eV_per_atom_in_ranges_from_the_fermi_level": {"−1.5 to 0 eV": 0.24, "−0.3 to 0 eV": 0.26, "0 to 0.3 eV": 0.25, "0 to 1.5 eV": 0.25}, "shares_at_the_fermi_level_percent": {"Ag 4d": 12, "Au 5d": 5, "the rest": 83}, "states_at_the_fermi_level_per_eV_per_atom_of_its_element": {"Ag 4d": 0.035, "Au 5d": 0.063}}, "ground_state": {"method": "r²SCAN", "program": "our DFT code", "energy_above_hull_meV_per_atom": 6, "magnetic_order": "none"}, "notes_on_the_results": {"notes": ["Within 1.5 eV of the Fermi level the density of states, per eV and atom and averaged over about 0.1 eV, is highest (0.27) at +0.65 eV. Within 1.5 eV of the Fermi level it is lowest (0.21) at the lower end of that range.", "The rest of the states lies in shells that aren't named, such as most elements' outer s, or in no orbital, as between the atoms. At the Fermi level it is so large that the named shells are a poor description. Most metals' empty p shells aren't projected on, so their neighbours' counts and shares take in part of that weight."]}, "run_times": {"this_property": ["Our DFT code, r²SCAN single point with density of states (16 atoms, 180 k-points, 1,152-point k-mesh for the density of states): 3.2 min on 16 vCPUs (Intel Xeon)."]}}